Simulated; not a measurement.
{"formula": "TeO2", "space_group": "P4_12_12", "property": "a dopant's or impurity's charge states, levels and formation energy", "of": {"defect": "Ti on Te's site"}, "series": ["Guests on Te's site in TeO2 (P4_12_12)", "Ti on Te's site in different crystals"], "results": {"r²SCAN": {"method": {"name": "r²SCAN supercell at one k-point, searched from several starting structures in PBEsol, corrected for its size, and set against HSE06's band edges", "program": "VASP 6.6.1 for the supercells and the alignment of the band edges, and our DFT code for the host's permittivities, gap in HSE06 and competing phases, with our own scripts for the search, the relaxations and the size correction", "known_error": "As it's run here, against 45 measured levels of 3d metals on a site (19 in Si or Ge), this method was 0.21 eV off on average, or 17% of the gap (101% at worst), and mostly too high, where guessing mid-gap is 24% off. Any that it didn't find in the gap (8) count as at its edge. That missed our pass mark, since it often mistook the change from one guest to another. As it's run here, 30 levels of 3d metals were 0.19 eV from measured ones on average, or 22% of their mean depth, and mostly too high. Any that it didn't find in the gap (1) count as at its edge. The tests of the method as it's run here weren't blind: the calculation, and our rules for which values count, were refined after results on those cases had been seen, though nothing was fitted to them. With earlier builds and no larger supercell, a blind test passed our mark on 28 levels of Ti to Cu, nearly all in tetrahedral semiconductors, whose depths were 0.18 eV from measured ones on average (21% of the mean depth), though both in gaps of over 3.5 eV were 0.8 eV too high. Formation energies were checked only for 8 interstitial 3d metals in Si, and were 0.43 eV (16%) from measured ones on average, and mostly too low.", "formation_energies": "They are VASP's, and aren't shifted to our DFT code's, since no repeat in that code gave one. Only one of the host's elements is set by our DFT code's formation energy of the host. VASP's PAW files here are lighter, and on 247 binary compounds such files' formation energies differed from our DFT code's by 2% on average, but by up to 0.6 eV an ion in oxides."}, "values": {"stable_charges": null, "transition_levels": null, "formation_energy_with_fermi_level_at_valence_band_top_eV": null, "formation_energy_with_fermi_level_in_mid_gap_eV": null}}, "HSE06": {"method": {"name": "HSE06 supercell at one k-point, with the atoms relaxed from where r²SCAN left them after a search in PBEsol, and also from where the other hybrid did, and corrected for its size", "program": "Our DFT code, after the semilocal runs in VASP 6.6.1, with our own scripts for the search, the relaxations and the size correction", "known_error": "As it's run here, against 45 measured levels of 3d metals on a site (19 in Si or Ge), this method was 0.18 eV off on average, or 16% of the gap (101% at worst), where guessing mid-gap is 24% off. Any that it didn't find in the gap (7) count as at its edge. That missed our pass mark, since it often mistook the change from one guest to another. As it's run here, 30 levels of 3d metals were 0.18 eV from measured ones on average, or 21% of their mean depth. Any that it didn't find in the gap (5) count as at its edge. The tests of the method as it's run here weren't blind: the calculation, and our rules for which values count, were refined after results on those cases had been seen, though nothing was fitted to them."}, "values": {"stable_charges": null, "transition_levels": null}}, "DD-RSH-CAM": {"method": {"name": "DD-RSH-CAM supercell at one k-point, with the atoms relaxed from where r²SCAN left them after a search in PBEsol, and also from where the other hybrid did, and corrected for its size", "program": "Our DFT code, after the semilocal runs in VASP 6.6.1, with our own scripts for the search, the relaxations and the size correction", "known_error": "As it's run here, against 42 measured levels of 3d metals on a site (19 in Si or Ge), this method was 0.23 eV off on average, or 19% of the gap (89% at worst), where guessing mid-gap is 24% off. Any that it didn't find in the gap (7) count as at its edge. That missed our pass mark, since it often mistook the change from one guest to another. It gave no value for 3 more. As it's run here, 27 levels of 3d metals were 0.44 eV from measured ones on average, or 51% of their mean depth. We count that as a miss. Any that it didn't find in the gap (7) count as at its edge. It gave no value for 3 more, which may be the harder ones. The tests of the method as it's run here weren't blind: the calculation, and our rules for which values count, were refined after results on those cases had been seen, though nothing was fitted to them."}, "values": {"stable_charges": null, "transition_levels": null}}}, "explaining_quantities": {"about": "These are for the first supercell, and the charges that came out stable, except those whose energy is only an estimate. Each functional relaxes from the last one's structure, and stops once it's predicted to gain under 8 meV more (16 in r²SCAN, after its first step), so distances may be a few hundredths of an Å off its own minimum, or still the last one's. One k-point can split bonds that should be equal, by as much as 6% for a soft centre in a narrow gap, and so a splitting of that size doesn't show a real distortion. A guest's move off its site may be false too. Orbitals are Kohn–Sham ones at the supercell's one k-point, which misses the band edges, and count from that functional's own valence-band top with no correction for the cell's charge, so they aren't transition levels. The nearest atoms needn't all be bonded.", "host_band_edges_on_r²SCAN's_structure_with_the_mean_potentials_aligned": {"r²SCAN": {"valence_band_top_eV": 0.0, "conduction_band_bottom_eV": 3.41}, "HSE06": {"valence_band_top_eV": -0.56, "conduction_band_bottom_eV": 3.61}}, "r²SCAN": {"moments_and_shares": "within VASP's atomic spheres", "nearest_atoms_of_the_replaced_atom_Å": {"O": [1.88, 1.88, 2.12, 2.12]}, "by_charge": {"+3": {"is_settled": false, "nearest_atoms_Å": {"O": [1.72, 1.87, 1.92, 2.08, 2.08]}, "guest_off_its_site_Å": 0.9, "largest_move_of_a_host_atom_Å": 1.04, "the_cell's_moment_μB": 1, "moment_on_the_guest_μB": -0.03, "highest_filled_orbital": {"eV": 0.09, "percent_on_the_guest": 0}, "lowest_empty_orbital": {"eV": 0.94, "percent_on_the_guest": 1}}, "0": {"is_settled": false, "nearest_atoms_Å": {"O": [1.76, 1.76, 1.95, 1.95]}, "guest_off_its_site_Å": 0.26, "largest_move_of_a_host_atom_Å": 0.36, "the_cell's_moment_μB": 0, "highest_filled_orbital": {"eV": -0.1, "percent_on_the_guest": 0}, "lowest_empty_orbital": {"eV": 3.29, "percent_on_the_guest": 74}}, "-2": {"is_settled": false, "nearest_atoms_Å": {"O": [1.81, 1.83, 1.83, 1.91]}, "guest_off_its_site_Å": 0.42, "largest_move_of_a_host_atom_Å": 1.59, "the_cell's_moment_μB": 0, "highest_filled_orbital": {"eV": 1.49, "percent_on_the_guest": 9}, "lowest_empty_orbital": {"eV": 3.4, "percent_on_the_guest": 13}}}}, "HSE06": {"moments_and_shares": "Hirshfeld's and Voronoi's, in our DFT code", "nearest_atoms_of_the_replaced_atom_Å": {"O": [1.87, 1.87, 2.11, 2.11]}, "by_charge": {"+3": {"is_settled": false, "nearest_atoms_Å": {"O": [1.67, 1.85, 1.9, 2.04, 2.06]}, "guest_off_its_site_Å": 0.94, "largest_move_of_a_host_atom_Å": 1.05, "the_cell's_moment_μB": 1, "moment_on_the_guest_μB": -0.01, "highest_filled_orbital": {"eV": 0.1, "percent_on_the_guest": 0}, "lowest_empty_orbital": {"eV": 2.38, "percent_on_the_guest": 2}}, "0": {"is_settled": false, "nearest_atoms_Å": {"O": [1.74, 1.74, 1.94, 1.94]}, "guest_off_its_site_Å": 0.28, "largest_move_of_a_host_atom_Å": 0.37, "the_cell's_moment_μB": 0, "highest_filled_orbital": {"eV": -0.11, "percent_on_the_guest": 0}, "lowest_empty_orbital": {"eV": 4.28}}, "-2": {"is_settled": false, "nearest_atoms_Å": {"O": [1.78, 1.81, 1.81, 1.89]}, "guest_off_its_site_Å": 0.42, "largest_move_of_a_host_atom_Å": 1.6, "the_cell's_moment_μB": 0, "highest_filled_orbital": {"eV": 1.49, "percent_on_the_guest": 7}, "lowest_empty_orbital": {"eV": 4.25, "percent_on_the_guest": 3}}}}, "DD-RSH-CAM": {"moments_and_shares": "Hirshfeld's and Voronoi's, in our DFT code", "nearest_atoms_of_the_replaced_atom_Å": {"O": [1.85, 1.85, 2.09, 2.09]}, "by_charge": {"+3": {"is_settled": false, "nearest_atoms_Å": {"O": [1.67, 1.84, 1.9, 2.0, 2.02]}, "guest_off_its_site_Å": 0.97, "largest_move_of_a_host_atom_Å": 1.08, "the_cell's_moment_μB": 1, "moment_on_the_guest_μB": -0.02, "highest_filled_orbital": {"eV": 0.11, "percent_on_the_guest": 0}, "lowest_empty_orbital": {"eV": 3.69, "percent_on_the_guest": 4}}, "0": {"is_settled": false, "nearest_atoms_Å": {"O": [1.72, 1.72, 1.9, 1.9]}, "guest_off_its_site_Å": 0.31, "the_cell's_moment_μB": 0, "highest_filled_orbital": {"eV": -0.14, "percent_on_the_guest": 0}, "lowest_empty_orbital": {"eV": 5.1, "percent_on_the_guest": 14}}, "-2": {"is_settled": false, "nearest_atoms_Å": {"O": [1.77, 1.8, 1.8, 1.86]}, "guest_off_its_site_Å": 0.47, "largest_move_of_a_host_atom_Å": 1.61, "the_cell's_moment_μB": 0, "highest_filled_orbital": {"eV": 1.45, "percent_on_the_guest": 6}, "lowest_empty_orbital": {"eV": 5.05, "percent_on_the_guest": 2}}}}}, "structure": {"host": {"relaxed_in": "r²SCAN", "relaxed_by": "our DFT code", "cell": {"a": 4.844, "c": 7.703}, "sites": [["Te", "4a", 0.0299, 0.0299, 0], ["O", "8b", 0.1388, 0.2619, 0.1841]], "starting_structure": "a measured one from the Crystallography Open Database"}, "defect_in_r²SCAN": {"supercell_vectors_Å": [[-9.689, 0.0, 0.0], [0.0, -9.689, 0.0], [-4.844, -4.844, 7.703]], "the_16_nearest_atoms_from_the_guest_by_charge_Å": {"+3, not settled": [["O", 0.66, 1.37, 0.8], ["O", 1.47, -1.15, -0.1], ["O", -0.88, -0.68, 1.56], ["O", 0.28, 0.64, -1.95], ["O", -0.93, 1.08, -1.52], ["O", -2.92, -0.99, -0.33], ["Te", -0.1, 0.02, 3.21], ["Te", 2.36, -2.38, 1.04], ["Te", -2.61, -2.34, 0.96], ["O", -1.23, -3.16, -1.35], ["O", 1.48, -1.91, 2.77], ["O", 0.7, -3.58, 0.59], ["Te", 2.37, 2.63, 1.08], ["O", -0.63, -1.47, -3.4], ["Te", -2.61, 2.61, 0.94], ["O", 3.63, -0.72, 1.45]], "0, not settled": [["O", 0.47, 1.0, 1.37], ["O", 1.01, 0.48, -1.36], ["O", -1.56, 1.06, -0.52], ["O", 1.05, -1.56, 0.53], ["O", -0.94, -1.56, -2.33], ["O", -1.57, -0.94, 2.34], ["Te", 2.28, 2.0, -1.95], ["Te", 2.0, 2.28, 1.96], ["Te", -2.61, 1.83, -1.87], ["Te", 1.83, -2.61, 1.88], ["O", 1.45, 3.4, 0.54], ["O", 3.4, 1.46, -0.53], ["O", -1.5, -3.46, -0.46], ["O", -3.46, -1.5, 0.47], ["Te", -0.45, -0.46, -3.79], ["Te", -0.46, -0.45, 3.8]], "-2, not settled": [["O", -0.13, -1.76, 0.42], ["O", 1.12, 0.26, -1.42], ["O", 0.27, 0.99, 1.52], ["O", -1.51, 0.97, -0.65], ["Te", 1.69, -1.89, 1.35], ["O", -1.75, -0.98, 2.51], ["O", -0.95, -1.85, -2.49], ["Te", 1.99, 2.01, 1.94], ["O", 1.53, 3.11, 0.48], ["Te", 2.33, 1.79, -2.0], ["Te", -2.57, 1.68, -2.03], ["O", 0.85, -1.88, 3.11], ["O", 3.51, 1.27, -0.61], ["O", -3.42, -1.66, 0.49], ["Te", -0.45, -0.52, 3.81], ["O", -0.88, 2.91, -2.44]]}}}, "notes": {"on all the methods": ["Charges from +4 to −2 were calculated, in a supercell of 48 atoms whose images lie 9.7 Å apart. There, at one mean-value k-point, away from Γ, VASP relaxed 30 defect structures with PBEsol, and then, with r²SCAN, the best at each charge that the defect held. A relaxation stops, often at its first step in the second functional, once it is predicted to gain under 4 meV more in the first or 8 meV in the second (16 after its first step), and that gain is counted. One that runs out of steps may have up to 50 meV left. The size correction (after Kumagai and Oba) uses a static permittivity of 19 to 24 by axis.", "An electron that might trap itself beside it wasn't sought.", "Only the nearest neighbours are listed, so longer bonds may be left out.", "Every value leaves out spin–orbit coupling, which in r²SCAN narrows the host's gap by 0.09 eV (3%).", "The host was relaxed with its symmetry kept. On a coarser k-mesh that both codes took, VASP's gap with the supercell's PAW files differs from our DFT code's in HSE06 by +0.014 eV (+0.3%), and in DD-RSH-CAM by −0.061 eV (−1.2%). The conduction-band bottom is set by our DFT code's gap, so depths below it from VASP's cells would change by as much against VASP's own.", "DD-RSH-CAM's share of exact exchange comes from the electronic permittivity in r²SCAN, and wasn't made self-consistent. Fitted to the screening in the random-phase approximation on r²SCAN's bands, its inverse range is 1.34 Å⁻¹.", "The search can miss a lower structure. In the quickest 59 settled defects of a random sample, twelve further random starting structures at each charge that they held lowered the least energy at some Fermi level by over 0.1 eV in 8, in r²SCAN's first supercell, and by up to 1.3 eV (26% of that gap). This record's search had no such random structures.", "To scale any error here, 0.1 eV is 2.4% of this crystal's gap in HSE06. The tests and other runs of ours that the methods' notes cite mostly used earlier builds of the programs."], "on r²SCAN": ["The band edges are HSE06's, by our DFT code, 4.2 eV apart, with the top placed by VASP. Aligned by the mean electrostatic potential, HSE06's valence-band top lies 0.56 eV below r²SCAN's, and its conduction-band bottom 0.20 eV above r²SCAN's, whose gap is 3.41 eV with the supercell's settings. Unless it is said below, a deep level stays put while those edges move, so its depth changes by that edge's shift.", "The defect's levels aren't settled, since the search for a trapped hole found, as its lowest, one that has at most a quarter of its orbital on any one atom, and whose depth this method can't give. Such a carrier can still be a small polaron that one atom shares with its neighbours. By r²SCAN or r²SCAN+rVV10, with the self-interaction taken out, most that we examined had over two thirds of their orbital on seven atoms.", "What follows is what came out all the same, and none of it is settled. As the Fermi level rises through the gap, the defect's charge goes from +3 to 0, then −2. (+3/0) isn't settled: at a charge of +1, its electron might trap itself in so polar a crystal, and no distortion that would trap it was calculated. The charge of 0 may not be stable at all, since the state at a charge of +1 may lie lower. (0/−2) lies 3.45 eV above the valence-band top and 0.71 eV below the conduction-band bottom. It takes more than one electron at once (negative U), and there the charge −1 lies 0.31 eV higher.", "At a charge of 0, it has 4 O at 1.76 to 1.95 Å, where Te had 4 O at 1.88 to 2.13 Å, and lies 0.3 Å off the site. At a charge of −2, it has 4 O at 1.81 to 1.91 Å, where Te had 4 O at 1.88 to 2.13 Å, and lies 0.4 Å off the site, and one O atom has moved 1.6 Å off its site. At a charge of +3, with one unpaired electron and 89% of the atoms' spin on two O, it has 5 O at 1.72 to 2.08 Å, where Te had 4 O at 1.88 to 2.13 Å, and lies 0.9 Å off the site, and one O atom has moved 1.0 Å towards the defect's site, and two O have formed a bond of 1.35 Å.", "Formation energy, not settled: 1.58 eV with the Fermi level in mid-gap (−0.39 eV at the valence-band top and 0.15 eV at the conduction-band bottom), under the conditions of growth that favour the defect most, with chemical potentials, counted from the elements at 0 K, of −7.09 eV for Ti and 0.00 eV for Te, in equilibrium with solid TiTe₃O₈ from the Materials Project. Where the energy is below zero, the defect would form until it had moved the Fermi level.", "At a charge of −2 the defect can capture a hole from the valence-band top, which frees 3.14 eV. Its luminescence isn't settled, since its levels aren't, so these numbers are only for information. The atoms then move, by 11.5 amu^½ Å in mass-weighted distance, and give 1.35 eV to phonons, so the emission peaks at 1.79 eV. Of that relaxation, 0.29 eV is the correction for the cell's size, mostly for the ions' polarisation beyond it. The motion and its forces are only those within the cell. By the forces that set off that motion, the phonons' mean energy is 40 meV, and so the Huang–Rhys factor is 34. That makes the band 0.55 eV wide at half its height in the cold, and 0.68 eV at 300 K. The two states' parabolas cross 0.59 eV up, which is the classical barrier to capture without light. Any error in HSE06's gap passes into these energies. This capture is at the level (−1/−2), 3.14 eV above the valence-band top and 1.03 eV below the conduction-band bottom. That isn't among the levels above, since the state at a charge of −1 misses being stable by 0.31 eV where it comes nearest. In that state, with one unpaired electron and 66% of the atoms' spin on one Te and one Ti, it has 4 O at 1.80 to 1.96 Å, where Te had 4 O at 1.88 to 2.13 Å, and lies 0.3 Å off the site, and one O atom has moved 0.9 Å off its site.", "Where Ti has a partly filled d or f shell, its levels are less sure, since r²SCAN misplaces such a shell.", "These further numbers aren't settled. By r²SCAN's own states, at +4, +3, +2, 0, −1 and −2, (+3/0) lies 0.66 eV above the valence-band top. At a charge of +1 the search for a trapped hole found one that is bound by 0.39 eV, but only 25% of it lies on its leading atom. The distortion that traps the hole costs 0.74 eV, so that its light would peak at 3.03 eV. With a calculated band mass of 1 free-electron masses, a hydrogen-like model would bind the electron at a charge of +1 by roughly 0.13 eV.", "The chemical potentials rest on energies at 0 K in r²SCAN, by our DFT code, of the elements, the host and any competing phases, each relaxed within its symmetry and searched for lower magnetic states in small cells. Those phases were picked from lists of known and predicted crystals by earlier calculations and learned potentials' estimates, so one may have been missed. Unmeasured cells that seem to be only the host with a little of the guest weren't counted.", "The formation energy depends only on the difference between the two chemical potentials, and other pairs may give the same."], "on HSE06": ["The defect's levels aren't settled, since the search for a trapped hole found, as its lowest, one that has at most a quarter of its orbital on any one atom, and whose depth this method can't give. Such a carrier can still be a small polaron that one atom shares with its neighbours. By r²SCAN or r²SCAN+rVV10, with the self-interaction taken out, most that we examined had over two thirds of their orbital on seven atoms. What follows is what came out all the same, and none of it is settled.", "Our DFT code then relaxed the perfect cell and seven of the defect's structures in HSE06, on the same lattice. The perfect cell's atoms moved by up to 0.02 Å, which gained 0.09 eV, and the defect's structures were given the same moves beforehand. The valence-band top and the gap of 4.20 eV are HSE06's by our DFT code for the crystal's own cell, whose atoms were relaxed likewise, but on a k-mesh and with its symmetry kept. That widened the gap by 0.03 eV.", "At each structure's end our DFT code searched for a lower electronic state, with the net spin free. The atoms were held in that search, so it can miss a state that is lower only once they have moved. For the states that count it found none more than 0.03 eV lower.", "At a charge of −1 the defect was also relaxed from the structure and spin that it has in DD-RSH-CAM, which gave no clearly lower state that it holds tightly.", "As the Fermi level rises through the gap, the defect's charge goes from +3 to 0, then −2. (+3/0) isn't settled: at a charge of +1, its electron might trap itself in so polar a crystal, and no distortion that would trap it was calculated. The charge of 0 may not be stable at all, since the state at a charge of +1 may lie lower. (0/−2) lies 3.34 eV above the valence-band top and 0.86 eV below the conduction-band bottom. It takes more than one electron at once (negative U), and there the charge −1 lies 0.38 eV higher.", "Counting from the valence-band top, the study from r²SCAN's energies, in HSE06's gap of 4.17 eV on r²SCAN's structure, has (+3/0) unsettled at 0.66 eV; (0/−2) at 3.45 eV.", "At a charge of 0, it has 4 O at 1.74 to 1.94 Å, where Te had 4 O at 1.87 to 2.12 Å, and lies 0.3 Å off the site. At a charge of −2, it has 4 O at 1.78 to 1.89 Å, where Te had 4 O at 1.87 to 2.12 Å, and lies 0.4 Å off the site, and one O atom has moved 1.6 Å off its site. At a charge of +3, with one unpaired electron and 95% of the atoms' spin on two O, it has 5 O at 1.67 to 2.06 Å, where Te had 4 O at 1.87 to 2.12 Å, and lies 0.9 Å off the site, and one O atom has moved 1.0 Å towards the defect's site, and two O have formed a bond of 1.31 Å.", "The defect's own relaxation in HSE06 gained 0.10 eV at +3, 0.04 eV at +2, 0.02 eV at 0, 0.09 eV at −1 and 0.06 eV at −2.", "At a charge of −2 the defect can capture a hole from the valence-band top, which frees 2.96 eV. Its luminescence isn't settled, since its levels aren't, so these numbers are only for information. The atoms then move, by 11.0 amu^½ Å in mass-weighted distance, and give 1.43 eV to phonons, so the emission peaks at 1.52 eV. Of that relaxation, 0.31 eV is the correction for the cell's size, mostly for the ions' polarisation beyond it. The motion and its forces are only those within the cell. By the forces that set off that motion, the phonons' mean energy is 44 meV, and so the Huang–Rhys factor is 33. That makes the band 0.59 eV wide at half its height in the cold, and 0.71 eV at 300 K. The two states' parabolas cross 0.40 eV up, which is the classical barrier to capture without light. Any error in HSE06's gap passes into these energies. This capture is at the level (−1/−2), 2.96 eV above the valence-band top and 1.24 eV below the conduction-band bottom. That isn't among the levels above, since the state at a charge of −1 misses being stable by 0.38 eV where it comes nearest. In that state, with one unpaired electron and 57% of the atoms' spin on one Te, it has 4 O at 1.76 to 1.93 Å, where Te had 4 O at 1.87 to 2.12 Å, and lies 0.3 Å off the site, and one O atom has moved 1.2 Å off its site.", "Where Ti has a partly filled d or f shell, its levels are less sure, since its starting structures and spins come from semilocal functionals, and a hybrid too can misplace such a shell.", "These further numbers aren't settled. A state at a charge of +4 isn't counted, since in the hybrid even the atoms far from the defect moved a long way. If it is counted, then by HSE06's own states, at +4, +3, +2, 0, −1 and −2, (+4/+3) lies 0.49 eV above the valence-band top, and (+3/0) lies 0.66 eV above the valence-band top."], "on DD-RSH-CAM": ["The defect's levels aren't settled, since the search for a trapped hole found, as its lowest, one that has at most a quarter of its orbital on any one atom, and whose depth this method can't give. Such a carrier can still be a small polaron that one atom shares with its neighbours. By r²SCAN or r²SCAN+rVV10, with the self-interaction taken out, most that we examined had over two thirds of their orbital on seven atoms. What follows is what came out all the same, and none of it is settled.", "Our DFT code then relaxed the perfect cell and seven of the defect's structures in DD-RSH-CAM, on the same lattice. The perfect cell's atoms moved by up to 0.05 Å, which gained 0.74 eV, and the defect's structures were given the same moves beforehand. The valence-band top and the gap of 4.97 eV are DD-RSH-CAM's by our DFT code for the crystal's own cell, whose atoms were relaxed likewise, but on a k-mesh and with its symmetry kept. That widened the gap by 0.08 eV. DD-RSH-CAM's share of exact exchange falls from 100% at short range to 20% at long range, which is the inverse of the crystal's electronic permittivity, and is half way between at 0.4 Å.", "At each structure's end our DFT code searched for a lower electronic state, with the net spin free. The atoms were held in that search, so it can miss a state that is lower only once they have moved. For the states that count it found none more than 0.03 eV lower.", "At a charge of −1 the defect was also relaxed from the structure and spin that it has in HSE06, which gave no clearly lower state that it holds tightly.", "As the Fermi level rises through the gap, the defect's charge goes from +3 to 0, then −2. (+3/0) isn't settled: at a charge of +1, its electron might trap itself in so polar a crystal, and no distortion that would trap it was calculated. The charge of 0 may not be stable at all, since the state at a charge of +1 may lie lower. (0/−2) lies 3.67 eV above the valence-band top and 1.30 eV below the conduction-band bottom. It takes more than one electron at once (negative U), and there the charge −1 lies 0.48 eV higher.", "Counting from the valence-band top, the study from r²SCAN's energies, in HSE06's gap of 4.2 eV, has (+3/0) unsettled at 0.66 eV; (0/−2) at 3.45 eV. That puts (0/−2) 0.71 eV below HSE06's conduction-band bottom.", "At a charge of 0, it has 4 O at 1.72 to 1.90 Å, where Te had 4 O at 1.85 to 2.10 Å, and lies 0.3 Å off the site. At a charge of −2, it has 4 O at 1.77 to 1.86 Å, where Te had 4 O at 1.85 to 2.10 Å, and lies 0.5 Å off the site, and one O atom has moved 1.6 Å off its site. At a charge of +3, with one unpaired electron and 96% of the atoms' spin on two O, it has 5 O at 1.67 to 2.02 Å, where Te had 4 O at 1.85 to 2.10 Å, and lies 1.0 Å off the site, and 2 O atoms have moved 0.8 to 1.1 Å towards the defect's site, and two O have formed a bond of 1.28 Å.", "At a charge of +2 it can rearrange, but the best such structure that was found misses being stable by 0.34 eV where it comes nearest: it has 5 O at 1.68 to 2.13 Å, where Te had 4 O at 1.85 to 2.10 Å, and lies 0.7 Å off the site, and one O atom has moved 1.1 Å off its site, and two O have formed a bond of 1.43 Å.", "The defect's own relaxation in DD-RSH-CAM gained 0.30 eV at +3, 0.16 eV at +2, 0.05 eV at 0, 0.18 eV at −1 and 0.15 eV at −2.", "At a charge of −2 the defect can capture a hole from the valence-band top, which frees 3.19 eV. Its luminescence isn't settled, since its levels aren't, so these numbers are only for information. The atoms then move, by 10.9 amu^½ Å in mass-weighted distance, and give 1.44 eV to phonons, so the emission peaks at 1.76 eV. Of that relaxation, 0.30 eV is the correction for the cell's size, mostly for the ions' polarisation beyond it. The motion and its forces are only those within the cell. By the forces that set off that motion, the phonons' mean energy is 49 meV, and so the Huang–Rhys factor is 30. That makes the band 0.62 eV wide at half its height in the cold, and 0.73 eV at 300 K. The two states' parabolas cross 0.54 eV up, which is the classical barrier to capture without light. Any error in DD-RSH-CAM's gap passes into these energies. This capture is at the level (−1/−2), 3.19 eV above the valence-band top and 1.78 eV below the conduction-band bottom. That isn't among the levels above, since the state at a charge of −1 misses being stable by 0.48 eV where it comes nearest. In that state, with one unpaired electron and 58% of the atoms' spin on one Te, it has 4 O at 1.75 to 1.89 Å, where Te had 4 O at 1.85 to 2.10 Å, and lies 0.3 Å off the site, and one O atom has moved 1.3 Å off its site.", "Where Ti has a partly filled d or f shell, its levels are less sure, since its starting structures and spins come from semilocal functionals, and a hybrid too can misplace such a shell.", "These further numbers aren't settled. A state at a charge of +4 isn't counted, since in the hybrid even the atoms far from the defect moved a long way. If it is counted, then by DD-RSH-CAM's own states, at +4, +3, +2, 0, −1 and −2, (+4/+3) lies 0.85 eV above the valence-band top, and (+3/0) lies 1.08 eV above the valence-band top."]}, "run_times": ["HSE06 single point, with a search for lower states, in our DFT code, 2 runs (48 atoms): 151 to 281 s each on 8 vCPUs (AMD EPYC, Intel Xeon).", "HSE06 relaxation, with a search for lower states, in our DFT code, 8 runs (48 atoms): 140 to 1,636 s each on 8 vCPUs (AMD EPYC, Intel Xeon).", "HSE06 band edges of the host in our DFT code (12 atoms): 13 s on 16 vCPUs (AMD EPYC).", "HSE06 relaxation of the host's own cell in our DFT code (12 atoms): 64 s on 8 vCPUs (Intel Xeon).", "HSE06 band edges of the host in our DFT code (12 atoms): 73 s on 8 vCPUs (Intel Xeon).", "DD-RSH-CAM single point, with a search for lower states, in our DFT code, 2 runs (48 atoms): 201 to 511 s each on 8 vCPUs (AMD EPYC, Intel Xeon).", "DD-RSH-CAM relaxation, with a search for lower states, in our DFT code, 9 runs (48 atoms): 189 to 3,308 s each on 8 vCPUs (AMD EPYC, Intel Xeon).", "DD-RSH-CAM band edges of the host in our DFT code (12 atoms): 32 s on 16 vCPUs (AMD EPYC).", "DD-RSH-CAM relaxation of the host's own cell in our DFT code (12 atoms): 380 s on 8 vCPUs (Intel Xeon).", "DD-RSH-CAM band edges of the host in our DFT code (12 atoms): 66 s on 8 vCPUs (AMD EPYC)."]}